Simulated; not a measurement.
{"formula": "Ag2FeF6", "space_group": "P4_2/mnm", "property": "relaxed structure and formation energy", "method": {"name": "r²SCAN+U (U = 2.5 eV on Fe)", "program": "dft", "known_error": "On oxides and halides with a U in our tests, it missed measured formation enthalpies by 0.03 eV per atom and volumes by 1% on average. Its competing phases and elements may have used any of our builds. Put on one zero, their energies agreed within 0.13 meV per atom in nine of ten, but about one magnetic run in fifty ended in another state."}, "notes": ["A learned potential took the relaxation's first steps, and DFT finished it. No distortion of lower symmetry was looked for, except any that an order of spins or orbitals brings, so the crystal may be unstable against one.", "The hull is built from a list of measured and predicted phases of these elements, in the same method. Most of those were relaxed by a learned potential and then loosely by DFT, which in a few left the potential's cell as it was.", "The energies of the metals with a U, and of O₂, F₂ and Cl₂, each have a shift that is fitted to measured formation enthalpies.", "In our tests on fluorides of Cr and Co, the method favoured the metal's higher valence by about 0.2 eV per metal atom, which bears on the energy above the hull.", "The states at the Fermi level are averaged over about 0.1 eV.", "A label such as F1 counts that element's sites, in the structure's order.", "The formation energy is relative to fcc Ag, Fe's fitted energy and F₂'s fitted energy.", "Our list of phases has no other structure of this formula, so none was compared.", "r²SCAN+U can choose the wrong magnetic order, or give one to a crystal that really has none."], "caution": "Some of these results are doubtful; see the notes after them.", "values": {"formation_energy_eV_per_atom": -1.868, "energy_above_hull_meV_per_atom": 24, "band_gap_eV": 0.0, "states_at_fermi_level_per_eV_per_atom": 0.42, "unenhanced_sommerfeld_coefficient_mJ_per_K2_per_mol_of_atoms": 0.98, "density_g_per_cm3": 5.03, "volume_Å3_per_atom": 14.13, "magnetic_order": "ferrimagnetic", "kind_of_order_is_decided_in_this_method": true, "net_moment_μB_per_formula_unit": 4.0, "dimensions_of_bonding": 3, "is_polar": false, "nearest_neighbours_Å": {"Fe–F": 1.9, "Ag–F": 2.21}, "neighbours": {"Ag": "6 F (2 at 2.21, 2 at 2.33 and 2 at 2.41 Å) [AgF₆ octahedron, angles 66 to 103°]", "Fe": "6 F (2 at 1.90 and 4 at 1.96 Å) [FeF₆ octahedron, angles 84 to 96°]", "F1": "1 Fe at 1.90 Å and 2 Ag at 2.33 Å", "F2": "1 Fe at 1.96 Å and 2 Ag at 2.21 and 2.41 Å"}, "shortest_distances_of_other_pairs_Å": {"Ag–Ag": 3.37, "Ag–Fe": 3.48}, "lowest_mixture_of_other_formulas": [{"formula": "Ag2FeF5", "space_group": "Immm", "share_of_atoms": 0.444, "formation_energy_eV_per_atom": -1.932, "structure_is_by_analogy": true}, {"formula": "AgF2", "space_group": "Pbca", "share_of_atoms": 0.333, "formation_energy_eV_per_atom": -1.342, "structure_is_from": "the Materials Project"}, {"formula": "FeF3", "space_group": "R-3c", "share_of_atoms": 0.222, "formation_energy_eV_per_atom": -2.638, "structure_is_from": "the Materials Project"}], "energy_above_that_mixture_meV_per_atom": 24}, "structure": {"cell": {"a": 4.964, "c": 10.324}, "sites": [["Ag", "4e", 0, 0, 0.3366], ["Fe", "2a", 0, 0, 0], ["F", "4f", 0.2706, 0.2706, 0], ["F", "8j", 0.3125, 0.3125, 0.3593]], "relaxed_in": "r²SCAN+U (U = 2.5 eV on Fe)", "before_relaxation": {"source": "a calculated one from the Open Quantum Materials Database", "space_group": "P4_2/mnm", "cell": {"a": 4.905, "c": 10.168}, "sites": [["Ag", "4e", 0, 0, 0.335], ["Fe", "2a", 0, 0, 0], ["F", "4f", 0.2689, 0.2689, 0], ["F", "8j", 0.3125, 0.3125, 0.3603]]}}, "notes_on_the_results": {"notes": ["Through its 6 F, Ag shares edges with 1 Ag and 1 Fe, and corners with 4 Ag (Ag–F–Ag 117°) and 4 Fe. Through its 6 F, Fe shares edges with 2 Ag, and corners with 8 Ag.", "The relaxed crystal is itself among the listed phases, one from OQMD.", "Occupations of the d shells' natural orbitals, out of 1 for each spin, with U = 2.5 eV on Fe: Fe, majority 0.99 × 3, 0.98 × 2 and minority 0.22, 0.20, 0.09, 0.08, 0.07.", "The electrons with a U may settle in several states, and this is the lowest that a search found in this cell.", "The crystal comes out as a metal with its U, which suits insulators: a U favours moments, and an order of charges or orbitals that would open a gap can be missed."]}, "run_times": {"relaxation_and_ground_state": ["The learned potential PET-OMat, first guess at the structure, which DFT may not use (18 atoms): 10 s on 4 vCPUs (AMD EPYC).", "r²SCAN+U single point, 22 runs (18 atoms): from 11 s (100 k-points, light settings) to 44 s (100 k-points, spin-polarised, light settings) on 4 vCPUs (AMD EPYC), summing to 10 min.", "r²SCAN+U single point, 9 runs (spin-polarised): from 17 s to 31 s (both of those: 36 atoms, 64 k-points, light settings) on 16 vCPUs (AMD EPYC), summing to 3.8 min.", "r²SCAN+U search for the lowest filling of the orbitals, 2 runs (18 atoms, 8 k-points, spin-polarised, light settings): 12 to 19 s each on 4 vCPUs (AMD EPYC).", "r²SCAN+U relaxation, 3 runs (18 atoms, 144 k-points, spin-polarised): from 18 s (5 steps) to 27 s (6 steps) on 16 vCPUs (AMD EPYC), summing to 66 s.", "r²SCAN+U single point with band energies, 2 runs (18 atoms, 384 k-points, spin-polarised): 19 s (bands at 11 k-points) and 25 s (bands at 101 k-points) on 16 vCPUs (AMD EPYC).", "Together these used 2.2 vCPU-hours."]}}